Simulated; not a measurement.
{"material": "amorphous Si₇₃Ba₂₁Y₆ oxynitride with 60% N", "family": "silicate glasses and oxynitrides", "design": {"base": "Si", "second": "Ba", "second_percent": 21, "third": "Y", "third_percent": 6, "fourth": null, "fourth_percent": 0, "nitrogen": 60}, "nominal_atomic_percent": {"Ba": 8.92, "N": 34.51, "O": 23.01, "Si": 31.01, "Y": 2.55}, "method": "One cell of this glass, which learned potentials quenched from the melt and DFT then relaxed. One cell's values scatter about the glass's. Springs kept the hot anions from pairing. So fast a quench leaves more disorder than a real glass has, and the composition may really crystallise or unmix. VASP then calculated the cells in r²SCAN+rVV10 at one k-point, without spin. A learned potential proposes how the ions follow a strain or a field, and directions in which it slides are pinned. That can leave one cell's modulus a fifth too high. The moduli are Voigt's averages, an upper bound. Neighbours are counted within 1.32 times the cation's usual distance to its three nearest anions, and their means are over the cations. The mean bond length averages each kind of bond's median. The formation energy is from the elements' crystals and molecules, with no correction. The electrons' responses are plain r²SCAN's. The spectrum is of independent electrons on a finer mesh, with the empty bands raised by HSE06's shift. Tauc's line is fitted where α is 30,000 to 200,000 per cm, and no gap is given where it ends well below the cells' lowest transitions. The index is at 633 nm, from ε∞ in a finite field, with that spectrum's dispersion.", "check_against_measurements": {"summary": "Against measurements on dense films and bulk glasses of oxides and oxynitrides, this method's mean error, and its root-mean-square error in a change, were: density 1% low and 5% (45 cases); Young's modulus 18% low and 21% (29 cases); index 1% high and 3% (34 cases); dielectric constant κ 3% low and 37% (76 cases); Tauc gap 13% low and 23% (31 cases, and 1 with no value). Over amorphous materials of all sorts, they were 1% high and 2% for 50 bond lengths, and 1% high and 13% for 53 coordination numbers. No formation energy or thermal conductivity was compared.", "properties": {"density": {"bar": "met", "least_change_taken_as_resolved": "12%"}, "Young's modulus": {"bar": "missed, with an error in a change of 21% (23% among films), against a bar of 11% and 64% for predicting no change", "least_change_taken_as_resolved": "26%"}, "refractive index": {"bar": "missed, with an error in a change of 4.1% among films, against a bar of 3.5% and 19% for predicting no change", "least_change_taken_as_resolved": "7%"}, "dielectric constant κ": {"bar": "missed, with an error in a change of 37% (45% among films), against a bar of 15% and 90% for predicting no change", "least_change_taken_as_resolved": "45%"}, "Tauc gap": {"bar": "missed, with an error in a change of 23%, against a bar of 9% and 39% for predicting no change", "least_change_taken_as_resolved": "26%"}, "mean bond length": {"bar": "missed, with an error in a change of 2.7% among films, against a bar of 2% and 22% for predicting no change", "least_change_taken_as_resolved": "4%"}, "mean coordination number": {"bar": "missed, with an error in a change of 13% (15% among films), against a bar of 10% and 69% for predicting no change", "least_change_taken_as_resolved": "17%"}}}, "atoms_in_the_cell": {"Ba": 9, "N": 34, "O": 23, "Si": 31, "Y": 2}, "density_g_per_cm3": 3.71, "youngs_modulus_gpa": 99.783, "mean_coordination": 4.643, "mean_bond_length_angstrom": 2.091, "formation_energy_ev_per_atom": -1.927, "bulk_modulus_gpa": 72.184, "shear_modulus_gpa": 39.297, "failures": [], "structure_from_the_learned_potential": {"cubic_cell_side_angstrom": 11.196, "positions_angstrom": {"Ba": [[11.146, 1.692, 8.997], [5.074, 5.252, 0.496], [1.965, 7.308, 10.492], [9.084, 5.463, 1.572], [3.828, 10.367, 2.562], [9.331, 3.862, 5.325], [10.304, 1.507, 2.069], [1.686, 2.303, 5.574], [7.353, 10.267, 0.623]], "N": [[3.701, 1.344, 0.981], [8.149, 10.489, 4.648], [1.989, 8.177, 1.65], [4.913, 6.128, 5.787], [3.225, 7.495, 4.214], [0.115, 8.688, 8.999], [6.195, 8.225, 4.263], [6.626, 3.934, 9.605], [0.754, 6.856, 4.201], [4.322, 8.776, 6.39], [3.774, 6.659, 8.44], [8.27, 1.243, 6.114], [1.352, 11.049, 1.344], [6.625, 6.069, 7.813], [1.3, 11.016, 7.793], [5.527, 0.092, 10.248], [0.987, 9.497, 3.482], [6.042, 2.073, 7.528], [2.73, 0.516, 10.045], [10.639, 9.137, 0.699], [8.151, 8.213, 7.685], [4.2, 11.065, 7.76], [0.961, 2.289, 0.161], [9.341, 8.203, 5.003], [4.332, 3.994, 7.454], [5.624, 8.775, 8.818], [11.002, 0.331, 5.008], [7.199, 10.848, 8.062], [2.839, 3.833, 1.476], [9.834, 10.429, 7.265], [5.642, 3.182, 1.968], [2.243, 5.555, 6.392], [0.683, 8.966, 6.1], [10.39, 6.554, 6.611]], "O": [[8.476, 1.998, 8.819], [8.985, 3.156, 0.013], [1.431, 4.707, 10.05], [4.427, 2.635, 9.859], [7.833, 6.294, 5.613], [7.32, 6.775, 9.991], [0.57, 3.26, 3.457], [8.909, 4.699, 9.079], [0.645, 4.846, 1.397], [2.519, 4.937, 3.778], [8.985, 9.779, 9.777], [0.035, 3.443, 7.164], [7.659, 1.153, 1.826], [2.721, 10.806, 5.259], [3.697, 2.259, 3.671], [5.5, 8.622, 1.579], [5.444, 11.194, 5.368], [6.658, 6.254, 2.166], [2.975, 9.139, 8.913], [7.985, 8.486, 2.612], [8.318, 3.45, 2.921], [6.774, 4.107, 5.719], [6.597, 1.752, 4.078]], "Si": [[4.721, 7.696, 5.094], [1.003, 10.276, 4.987], [1.597, 4.216, 2.657], [8.541, 9.814, 8.145], [5.31, 3.167, 8.575], [7.055, 2.463, 2.544], [1.5, 3.863, 0.245], [6.423, 7.776, 2.566], [10.986, 7.658, 5.388], [6.813, 7.61, 8.574], [8.878, 7.287, 6.398], [7.033, 0.509, 5.028], [10.428, 9.168, 10.291], [2.706, 10.774, 8.649], [4.285, 1.146, 10.55], [0.853, 9.51, 1.666], [1.81, 7.984, 3.305], [4.045, 2.645, 2.099], [2.031, 0.99, 0.378], [9.5, 11.175, 5.717], [3.797, 5.571, 7.151], [7.961, 8.847, 4.224], [7.399, 5.358, 9.097], [8.253, 3.273, 9.831], [0.254, 9.709, 7.606], [5.631, 10.564, 8.753], [7.488, 1.309, 7.665], [4.108, 8.248, 8.089], [6.47, 5.603, 6.182], [4.133, 10.46, 6.164], [2.224, 6.142, 4.833]], "Y": [[5.105, 2.853, 5.514], [0.574, 5.282, 7.896]]}}, "structure_relaxed_by_dft": {"cubic_cell_side_angstrom": 11.187, "positions_angstrom": {"Ba": [[11.162, 1.713, 8.998], [5.03, 5.287, 0.493], [1.971, 7.309, 10.479], [9.06, 5.416, 1.513], [3.831, 10.384, 2.59], [9.336, 3.876, 5.296], [10.274, 1.502, 2.054], [1.678, 2.297, 5.565], [7.344, 10.237, 0.6]], "N": [[3.682, 1.355, 0.989], [8.135, 10.483, 4.625], [1.992, 8.159, 1.643], [4.914, 6.124, 5.796], [3.233, 7.47, 4.2], [0.114, 8.673, 8.982], [6.193, 8.217, 4.247], [6.641, 3.919, 9.617], [0.759, 6.844, 4.195], [4.323, 8.765, 6.388], [3.778, 6.658, 8.449], [8.265, 1.241, 6.098], [1.338, 11.035, 1.325], [6.636, 6.047, 7.823], [1.296, 11.01, 7.785], [5.523, 0.107, 10.244], [1.018, 9.496, 3.471], [6.044, 2.088, 7.52], [2.725, 0.529, 10.035], [10.633, 9.108, 0.696], [8.138, 8.214, 7.677], [4.201, 11.056, 7.756], [0.954, 2.294, 0.175], [9.34, 8.205, 5.002], [4.316, 3.995, 7.466], [5.627, 8.772, 8.826], [10.996, 0.329, 4.995], [7.196, 10.85, 8.052], [2.824, 3.85, 1.488], [9.828, 10.419, 7.248], [5.629, 3.203, 1.968], [2.242, 5.572, 6.405], [0.692, 8.955, 6.09], [10.387, 6.553, 6.614]], "O": [[8.493, 1.993, 8.801], [9.004, 3.098, 0.016], [1.413, 4.716, 10.051], [4.421, 2.648, 9.865], [7.829, 6.298, 5.613], [7.333, 6.771, 10.003], [0.534, 3.258, 3.456], [8.929, 4.698, 9.117], [0.628, 4.853, 1.405], [2.504, 4.892, 3.819], [8.981, 9.774, 9.762], [0.034, 3.45, 7.158], [7.611, 1.128, 1.827], [2.726, 10.792, 5.258], [3.685, 2.255, 3.67], [5.484, 8.613, 1.572], [5.437, 11.177, 5.354], [6.657, 6.24, 2.132], [2.976, 9.14, 8.913], [7.985, 8.471, 2.591], [8.315, 3.427, 2.905], [6.777, 4.106, 5.697], [6.577, 1.764, 4.077]], "Si": [[4.721, 7.684, 5.09], [1.005, 10.263, 4.981], [1.579, 4.215, 2.669], [8.533, 9.814, 8.128], [5.305, 3.166, 8.576], [7.032, 2.459, 2.542], [1.488, 3.867, 0.258], [6.421, 7.762, 2.552], [10.982, 7.646, 5.382], [6.814, 7.6, 8.575], [8.875, 7.289, 6.399], [7.023, 0.511, 5.018], [10.418, 9.148, 10.278], [2.704, 10.775, 8.64], [4.279, 1.155, 10.554], [0.854, 9.494, 1.658], [1.818, 7.966, 3.301], [4.036, 2.656, 2.099], [2.025, 0.994, 0.379], [9.49, 11.163, 5.7], [3.795, 5.574, 7.156], [7.962, 8.837, 4.208], [7.407, 5.348, 9.112], [8.259, 3.251, 9.831], [0.253, 9.7, 7.591], [5.633, 10.567, 8.751], [7.488, 1.317, 7.646], [4.115, 8.245, 8.092], [6.472, 5.599, 6.184], [4.135, 10.45, 6.165], [2.224, 6.131, 4.839]], "Y": [[5.088, 2.883, 5.501], [0.579, 5.289, 7.902]]}}, "run_times": ["melt and quench on the learned potential PET-MAD-S 1.6, 6 runs (99 to 101 atoms): 3,997 to 6,481 s each on 4 vCPUs (AMD EPYC, Intel Xeon).", "r²SCAN+rVV10 relaxation in VASP, 6 runs (99 to 101 atoms): 235 to 421 s each on 16 vCPUs (AMD EPYC, Intel Xeon).", "r²SCAN response to a field in VASP, 4 runs (99 to 101 atoms): 773 to 2,256 s each on 16 vCPUs (AMD EPYC, Intel Xeon).", "r²SCAN+rVV10 force constants in VASP, 4 runs (99 to 101 atoms): 433 to 905 s each on 16 vCPUs (AMD EPYC, Intel Xeon).", "r²SCAN+rVV10 elastic constants in VASP, 6 runs (99 to 101 atoms): 647 to 1,151 s each on 16 vCPUs (AMD EPYC, Intel Xeon).", "HSE06 levels in VASP, 4 runs (99 to 101 atoms): 155 to 219 s each on 16 vCPUs (AMD EPYC, Intel Xeon).", "r²SCAN optical spectrum in VASP, 4 runs (99 to 101 atoms): 502 to 793 s each on 16 vCPUs (AMD EPYC, Intel Xeon)."]}